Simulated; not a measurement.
{"material": "Ni(001) on HfO₂(101) (tetragonal zirconia structure)", "family": "metal films on oxides and halides", "design": {"metal": "Ni(001)", "substrate": "t-HfO2(101)"}, "interface": "Ni(001) on HfO₂(101) (tetragonal zirconia structure)", "metal_structure": "fcc", "model": "A clean film on a clean face, at 0 K. It is strained to a common cell with at least six of its atoms to a layer, and never to a smaller one or a multiple of that, even where the two lattices match, so it usually meets the face at many different sites. The work of adhesion is the work to part them, or twice the metal's surface energy if that is less. The contact angle follows from it by the Young–Dupré equation.", "method": "r²SCAN+rVV10 with PAW at 450 eV, in the DFT code. The learned potential PET-MAD searched for the face's reconstruction and the film's placing, and DFT relaxed the lowest that it found, with the ceramic's lower half held and the film's outer layers rigid. There is no dipole correction. Each material's crystal and surface energy, and an insulator's band edges, were calculated once beforehand, and aren't among this design's timed runs.", "check_against_measurements": {"summary": "The work of adhesion was compared with published wetting, mostly read at second hand (Harding 1970, Ogino 1973, Li 1992, Gladkikh 2015, and others). Nearly all is of liquid drops, whose works were divided by 0.78, the median ratio of the liquids' measured tensions to the calculated surface energies. On 46 pairs, changes were 0.73 J/m² off, against 0.84 for predicting none, but changes of substrate alone were no better than predicting none, and Fe, Co and Ni on silica came out about 1 J/m² too low. So the least change is supported only for a change of metal. A single contact angle, fitted to all pairs, does better, at 0.60. Pairs that reacted in the laboratory were left out, though some are allowed here, such as Ti on MgO. The angle was not scored, and the height and the barrier are unchecked. Three pairs that were found later, on Y₂O₃ and BaTiO₃, were missed by 0.4 to 0.6 J/m², and leave those figures nearly as they are. Only 16 of the listed crystals were compared, so the rest are unchecked, as are films of Sb, Bi and compounds.", "properties": {"work of adhesion": {"bar": "missed, with an error in a change of 0.73 J/m² where at most 0.45 was allowed, and 73% of signs right where 80% were needed", "least_change_taken_as_resolved": "0.8 J/m²"}}, "failed": {"a work of adhesion's change between two substrates": "an error in a change of 0.68 J/m², against a bar of 0.45 and 0.60 for predicting no change"}}, "warnings": ["The pair was screened for reactions by a potential with no spin, which can miss this metal's."], "work_of_adhesion_J_per_m2": 1.66, "work_to_part_J_per_m2": 1.66, "work_to_part_before_sides_relax_J_per_m2": 2.07, "work_to_part_by_PET_MAD_J_per_m2": 1.28, "contact_angle_degrees": 115, "metal_surface_energy_J_per_m2": 2.91, "ceramic_surface_energy_mean_of_both_faces_J_per_m2": 1.57, "first_layer_above_highest_ceramic_atom_angstrom": 1.55, "first_layer_to_nearest_ceramic_atom": {"Ni–O": {"least_angstrom": 1.94, "mean_angstrom": 2.25}, "Ni–Hf": {"least_angstrom": 2.64, "mean_angstrom": 2.94}}, "area_angstrom2": 89.7, "film_principal_strains": [0.0146, -0.0188], "angle_as_laid_between_film_shortest_in_plane_bond_and_face_shortest_repeat_degrees": 30.4, "k_mesh": [4, 2, 1], "electron_barrier_with_HSE06_edges_eV": 2.45, "ceramic_HSE06_gap_on_its_mesh_eV": 6.36, "barrier_range_over_the_middle_atoms_eV": 0.72, "barrier_definition": "The bulk's HSE06 conduction edge, lined up on the electrostatic potential at the slab's middle atoms, less the slab's r²SCAN+rVV10 Fermi level. The range is the span of those atoms' line-ups. That span is between single sites of a thin, relaxed slab, and isn't the mean's error. In 101 test designs the innermost atoms alone moved the mean by at most about 0.25 eV.", "bulk_HSE06_and_r2SCAN_edges_seconds_on_16_CPUs": 11, "structure_relaxed_by_PET_MAD": {"cell_angstrom": [[-6.285, 3.569, 0.0], [-6.285, -10.706, 0.0], [0.0, 0.0, 25.547]], "elements": ["O", "O", "O", "O", "O", "O", "O", "O", "Hf", "Hf", "Hf", "Hf", "Hf", "Hf", "Hf", "Hf", "O", "O", "O", "O", "O", "O", "O", "O", "O", "O", "O", "O", "O", "O", "O", "O", "Hf", "Hf", "Hf", "Hf", "Hf", "Hf", "Hf", "Hf", "O", "O", "O", "O", "O", "O", "O", "O", "O", "O", "O", "O", "O", "O", "O", "O", "Hf", "Hf", "Hf", "Hf", "Hf", "Hf", "Hf", "Hf", "O", "O", "O", "O", "O", "O", "O", "O", "Ni", "Ni", "Ni", "Ni", "Ni", "Ni", "Ni", "Ni", "Ni", "Ni", "Ni", "Ni", "Ni", "Ni", "Ni", "Ni", "Ni", "Ni", "Ni", "Ni", "Ni", "Ni", "Ni", "Ni", "Ni", "Ni", "Ni", "Ni", "Ni", "Ni", "Ni", "Ni", "Ni", "Ni", "Ni", "Ni", "Ni", "Ni", "Ni", "Ni", "Ni", "Ni", "Ni", "Ni", "Ni", "Ni", "Ni", "Ni", "Ni", "Ni", "Ni", "Ni", "Ni", "Ni", "Ni", "Ni", "Ni", "Ni", "Ni", "Ni"], "positions_angstrom": [[-7.322, -5.54, 5.5], [-7.322, -1.971, 5.5], [-7.322, -9.108, 5.5], [-7.322, 1.598, 5.5], [-10.786, -7.182, 5.749], [-4.501, -7.182, 5.749], [-4.501, -0.045, 5.749], [-4.501, -3.613, 5.749], [-8.534, -7.074, 6.448], [-8.534, -3.506, 6.448], [-2.248, 0.063, 6.448], [-2.248, -3.506, 6.448], [-5.469, -8.986, 6.359], [-5.469, -5.418, 6.359], [-5.469, 1.719, 6.359], [-5.469, -1.849, 6.359], [-9.366, -5.347, 7.045], [-9.366, -1.778, 7.045], [-9.366, -8.916, 7.045], [-3.081, -1.778, 7.045], [-6.664, -7.262, 7.266], [-6.664, -3.693, 7.266], [-0.379, -0.125, 7.266], [-6.664, -0.125, 7.266], [-11.522, -5.47, 8.417], [-5.237, -5.47, 8.417], [-5.237, 1.667, 8.417], [-5.237, -1.901, 8.417], [-8.788, -7.137, 8.719], [-8.788, -3.569, 8.719], [-2.503, -0.0, 8.719], [-2.503, -3.569, 8.719], [-6.492, -7.137, 9.303], [-6.492, -3.569, 9.303], [-0.207, 0.0, 9.303], [-6.492, -0.0, 9.303], [-9.635, -5.353, 9.303], [-3.35, -5.353, 9.303], [-3.35, 1.784, 9.303], [-3.35, -1.784, 9.303], [-7.354, -5.384, 9.938], [-7.339, -1.764, 9.978], [-7.328, -8.947, 9.959], [-1.088, -1.798, 9.942], [-10.893, -7.239, 10.23], [-4.623, -7.235, 10.134], [-4.629, -0.102, 10.188], [-4.614, -3.645, 10.204], [-9.472, -5.293, 11.38], [-9.505, -1.948, 11.351], [-3.133, 1.606, 11.407], [-3.235, -1.82, 11.442], [-6.66, -7.168, 11.636], [-6.805, -3.602, 11.617], [-0.483, -0.059, 11.768], [-6.67, 0.053, 11.743], [-10.708, -7.139, 12.261], [-4.423, -7.157, 12.166], [-4.476, -0.027, 12.237], [-4.504, -3.582, 12.248], [-7.567, -5.414, 12.236], [-7.609, -1.788, 12.234], [-7.544, -8.901, 12.286], [-1.382, -1.81, 12.347], [-5.309, -8.942, 12.847], [-5.371, -5.375, 12.826], [-5.115, 1.798, 13.022], [-5.458, -1.849, 12.889], [-8.785, -7.1, 13.011], [-8.878, -3.524, 13.282], [-2.671, -0.211, 13.351], [-2.59, -3.738, 13.051], [-18.329, -12.632, 14.711], [-17.025, -10.516, 15.04], [-15.819, -8.341, 14.892], [-14.572, -6.165, 14.766], [-19.598, -14.791, 14.908], [-16.199, -13.782, 14.87], [-14.873, -11.56, 14.804], [-13.678, -9.456, 14.99], [-12.527, -7.355, 14.947], [-17.557, -15.973, 14.751], [-20.385, -11.393, 14.747], [-18.983, -9.236, 14.697], [-17.932, -7.114, 15.013], [-16.796, -5.016, 14.801], [-21.652, -13.598, 14.79], [-19.976, -13.053, 16.53], [-18.76, -10.957, 16.541], [-17.467, -8.793, 16.614], [-16.229, -6.63, 16.6], [-15.011, -4.536, 16.545], [-17.887, -14.273, 16.536], [-16.629, -12.177, 16.587], [-15.371, -9.976, 16.624], [-14.156, -7.813, 16.626], [-12.891, -5.696, 16.589], [-15.804, -15.492, 16.53], [-14.495, -13.281, 16.523], [-13.299, -11.213, 16.6], [-12.038, -9.005, 16.641], [-10.773, -6.87, 16.559], [-18.319, -12.601, 18.314], [-17.062, -10.46, 18.314], [-15.805, -8.319, 18.314], [-14.548, -6.178, 18.314], [-19.576, -14.742, 18.314], [-16.224, -13.791, 18.314], [-14.967, -11.65, 18.314], [-13.71, -9.508, 18.314], [-12.453, -7.367, 18.314], [-17.481, -15.932, 18.314], [-20.414, -11.412, 18.314], [-19.157, -9.27, 18.314], [-17.9, -7.129, 18.314], [-16.643, -4.988, 18.314], [-21.671, -13.553, 18.314], [-19.995, -13.077, 20.047], [-18.738, -10.936, 20.047], [-17.481, -8.795, 20.047], [-16.224, -6.654, 20.047], [-14.967, -4.512, 20.047], [-17.9, -14.266, 20.047], [-16.643, -12.125, 20.047], [-15.386, -9.984, 20.047], [-14.129, -7.843, 20.047], [-12.872, -5.702, 20.047], [-15.805, -15.456, 20.047], [-14.548, -13.315, 20.047], [-13.291, -11.174, 20.047], [-12.034, -9.032, 20.047], [-10.777, -6.891, 20.047]]}, "structure_relaxed_by_DFT": {"cell_angstrom": [[-6.285, 3.569, 0.0], [-6.285, -10.706, 0.0], [0.0, 0.0, 25.547]], "elements": ["O", "O", "O", "O", "O", "O", "O", "O", "Hf", "Hf", "Hf", "Hf", "Hf", "Hf", "Hf", "Hf", "O", "O", "O", "O", "O", "O", "O", "O", "O", "O", "O", "O", "O", "O", "O", "O", "Hf", "Hf", "Hf", "Hf", "Hf", "Hf", "Hf", "Hf", "O", "O", "O", "O", "O", "O", "O", "O", "O", "O", "O", "O", "O", "O", "O", "O", "Hf", "Hf", "Hf", "Hf", "Hf", "Hf", "Hf", "Hf", "O", "O", "O", "O", "O", "O", "O", "O", "Ni", "Ni", "Ni", "Ni", "Ni", "Ni", "Ni", "Ni", "Ni", "Ni", "Ni", "Ni", "Ni", "Ni", "Ni", "Ni", "Ni", "Ni", "Ni", "Ni", "Ni", "Ni", "Ni", "Ni", "Ni", "Ni", "Ni", "Ni", "Ni", "Ni", "Ni", "Ni", "Ni", "Ni", "Ni", "Ni", "Ni", "Ni", "Ni", "Ni", "Ni", "Ni", "Ni", "Ni", "Ni", "Ni", "Ni", "Ni", "Ni", "Ni", "Ni", "Ni", "Ni", "Ni", "Ni", "Ni", "Ni", "Ni", "Ni", "Ni"], "positions_angstrom": [[-7.322, -5.54, 5.5], [-7.322, -1.971, 5.5], [-7.322, -9.108, 5.5], [-7.322, 1.598, 5.5], [-10.786, -7.182, 5.749], [-4.501, -7.182, 5.749], [-4.501, -0.045, 5.749], [-4.501, -3.613, 5.749], [-8.534, -7.074, 6.448], [-8.534, -3.506, 6.448], [-2.248, 0.063, 6.448], [-2.248, -3.506, 6.448], [-5.469, -8.986, 6.359], [-5.469, -5.418, 6.359], [-5.469, 1.719, 6.359], [-5.469, -1.849, 6.359], [-9.366, -5.347, 7.045], [-9.366, -1.778, 7.045], [-9.366, -8.916, 7.045], [-3.081, -1.778, 7.045], [-6.664, -7.262, 7.266], [-6.664, -3.693, 7.266], [-0.379, -0.125, 7.266], [-6.664, -0.125, 7.266], [-11.522, -5.47, 8.417], [-5.237, -5.47, 8.417], [-5.237, 1.667, 8.417], [-5.237, -1.901, 8.417], [-8.788, -7.137, 8.719], [-8.788, -3.569, 8.719], [-2.503, 0.0, 8.719], [-2.503, -3.569, 8.719], [-6.492, -7.137, 9.303], [-6.492, -3.569, 9.303], [-0.207, 0.0, 9.303], [-6.492, 0.0, 9.303], [-9.635, -5.353, 9.303], [-3.35, -5.353, 9.303], [-3.35, 1.784, 9.303], [-3.35, -1.784, 9.303], [-7.358, -5.385, 9.875], [-7.341, -1.767, 9.941], [-7.341, -8.948, 9.918], [-1.109, -1.794, 9.795], [-10.889, -7.214, 10.216], [-4.629, -7.252, 10.125], [-4.626, -0.104, 10.178], [-4.616, -3.64, 10.197], [-9.436, -5.283, 11.378], [-9.491, -1.975, 11.311], [-3.138, 1.63, 11.383], [-3.206, -1.818, 11.444], [-6.691, -7.177, 11.601], [-6.839, -3.614, 11.588], [-0.512, -0.093, 11.728], [-6.706, 0.098, 11.698], [-10.69, -7.16, 12.243], [-4.392, -7.171, 12.163], [-4.482, -0.033, 12.224], [-4.508, -3.566, 12.242], [-7.546, -5.429, 12.251], [-7.621, -1.778, 12.208], [-7.542, -8.922, 12.263], [-1.389, -1.806, 12.469], [-5.317, -8.96, 12.77], [-5.358, -5.385, 12.753], [-5.109, 1.794, 13.004], [-5.487, -1.837, 12.8], [-8.782, -7.116, 12.996], [-8.88, -3.457, 13.266], [-2.687, -0.151, 13.318], [-2.619, -3.784, 13.018], [-18.334, -12.587, 14.692], [-17.03, -10.493, 15.06], [-15.848, -8.34, 14.878], [-14.552, -6.144, 14.786], [-19.601, -14.757, 14.936], [-16.233, -13.776, 14.885], [-14.871, -11.564, 14.818], [-13.708, -9.469, 15.042], [-12.518, -7.358, 14.979], [-17.552, -15.95, 14.731], [-20.409, -11.394, 14.764], [-18.993, -9.229, 14.708], [-17.958, -7.107, 15.042], [-16.757, -5.006, 14.828], [-21.678, -13.568, 14.799], [-19.999, -13.037, 16.545], [-18.765, -10.948, 16.559], [-17.476, -8.781, 16.625], [-16.238, -6.625, 16.605], [-15.016, -4.523, 16.562], [-17.901, -14.259, 16.557], [-16.64, -12.166, 16.602], [-15.388, -9.97, 16.641], [-14.16, -7.804, 16.629], [-12.9, -5.681, 16.588], [-15.826, -15.479, 16.554], [-14.511, -13.283, 16.544], [-13.31, -11.211, 16.63], [-12.04, -8.99, 16.648], [-10.784, -6.859, 16.575], [-18.329, -12.592, 18.349], [-17.072, -10.451, 18.349], [-15.815, -8.31, 18.349], [-14.558, -6.168, 18.349], [-19.586, -14.733, 18.349], [-16.234, -13.782, 18.349], [-14.977, -11.64, 18.349], [-13.72, -9.499, 18.349], [-12.463, -7.358, 18.349], [-17.491, -15.923, 18.349], [-20.424, -11.402, 18.349], [-19.167, -9.261, 18.349], [-17.91, -7.12, 18.349], [-16.653, -4.979, 18.349], [-21.681, -13.544, 18.349], [-20.005, -13.068, 20.082], [-18.748, -10.927, 20.082], [-17.491, -8.785, 20.082], [-16.234, -6.644, 20.082], [-14.977, -4.503, 20.082], [-17.91, -14.257, 20.082], [-16.653, -12.116, 20.082], [-15.396, -9.975, 20.082], [-14.139, -7.834, 20.082], [-12.882, -5.693, 20.082], [-15.815, -15.447, 20.082], [-14.558, -13.306, 20.082], [-13.301, -11.164, 20.082], [-12.044, -9.023, 20.082], [-10.787, -6.882, 20.082]]}, "notes_on_the_results": {"warnings": ["The ceramic's highest atom, from which the height is taken, is one O that stands 0.22 Å higher than the top of the bare face. It needn't have risen alone."]}, "run_times": ["search of a film's placings with PET-MAD (132 atoms): 234 s on 16 vCPUs (AMD EPYC).", "r²SCAN+rVV10 relaxation of a slab (132 atoms): 477 s on 60 vCPUs (AMD EPYC).", "r²SCAN+rVV10 relaxation of a slab, 4 runs (60 to 72 atoms): 76 to 1,395 s each on 16 vCPUs (AMD EPYC, Intel Xeon).", "r²SCAN+rVV10 levels of a slab (132 atoms): 151 s on 60 vCPUs (AMD EPYC)."]}